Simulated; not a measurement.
{"formula": "Ac2H4Se", "space_group": "R-3m", "property": "refractive index and optical absorption", "method": {"name": "r²SCAN by independent particles, moved to HSE06's gap, without excitons, local fields, phonons or spin–orbit coupling", "program": "dft", "known_error": "In our tests on 54 crystals with direct gaps over 1.2 eV, it missed the refractive index measured below the gap by 3% on average, while Abbe numbers were about a quarter too high, and absorption near the edge was often only half the measured."}, "notes": ["The onsets share the error of HSE06's gap. In our tests on 150 semiconductors to which it gave 1 to 4 eV, HSE06 missed the measured gap by 0.3 eV on average, and was up to about 1 eV too narrow in ionic ones.", "The remaining notes are on the crystal's structure and ground state.", "The gap in r²SCAN is typically 20 to 30% too narrow, by our tests."], "values": {"refractive_index_at_long_wavelengths": 2.35, "electronic_permittivity": 5.52, "refractive_index_at_589_nm": 2.46, "refractive_index_at_589_nm_by_polarisation": {"across c": 2.47, "along c": 2.45}, "birefringence_at_long_wavelengths": 0.022, "birefringence_at_589_nm": 0.023, "abbe_number": 16, "onset_of_direct_absorption_at_1_per_μm_eV": 3.85, "onset_above_band_gap_eV": 0.3, "onset_of_direct_absorption_at_10_per_μm_eV": 4.27, "direct_absorption_at_589_nm_per_μm": 0, "efficiency_of_an_ideal_solar_cell_0.5_μm_thick_by_direct_absorption_percent": 0.4}, "structure": {"cell": {"a": 4.235, "c": 23.565}, "sites": [["Ac", "6c", 0, 0, 0.2435], ["H", "6c", 0, 0, 0.1362], ["H", "6c", 0, 0, 0.4326], ["Se", "3a", 0, 0, 0]], "relaxed_in": "r²SCAN", "starting_structure": "a calculated one from the Alexandria database"}, "ground_state": {"method": "r²SCAN", "program": "dft", "energy_above_hull_meV_per_atom": 0, "magnetic_order": "none"}, "notes_on_the_results": {"notes": ["Every transition is moved up by 0.36 eV, which makes the least direct gap 3.55 eV, as in HSE06. That is also its band gap.", "The transition across r²SCAN's least direct gap, at Γ, is weak: its Kane energy 2|p|²/m is 0.75 eV, as a mean over polarisations (0.00 across c and 2.2 along c). The first transition at that point whose mean Kane energy is 1 eV or more lies 0.35 eV higher.", "Direct absorption that is under 1 per μm, but can still matter in a thick piece, begins at the least direct gap of 3.55 eV.", "Some polarisation reaches 1 per μm at 3.68 eV, and at 3.87 eV all of them do, a spread of 0.19 eV. By axis, it is first reached at 3.87 eV across c and 3.68 eV along c.", "Up to 11 eV, the mean ε₂, smoothed by 0.1 eV, has peaks of 9.7 at 5.7 eV and 9.7 at 6.7 eV."]}, "run_times": {"this_property": ["HSE06 single point with band energies (7 atoms, 49 k-points, bands at 4 k-points): 12 s on 16 vCPUs (Intel Xeon).", "r²SCAN single point with independent-particle optics, 2 runs (7 atoms, 196 k-points): 6 s (1 k-point for the optics, 37 empty bands) and 2.5 min (50 empty bands, k·p interpolation between the k-points) on 4 vCPUs (AMD EPYC).", "Together these used 13 vCPU-minutes."]}}